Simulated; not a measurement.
{"series": "Ions by the loss of X from WClX, in the gas", "what_changes": "the ligand X", "about": "These values are gathered from the members' own records, and the series may have further members that aren't given here. A pair of members is compared in the methods that have both. The methods disagree on it if two put it in opposite orders, each by more than any stated margin, and it's otherwise too close to tell if one is within that margin. Signs are counted likewise. A percentage is null where the mean size is within the margin. Agreement between methods doesn't show that they're right.", "quantities": [{"quantity": "the threshold at 0 K of dissociative attachment, with the electron on what is lost, in eV", "methods_and_checks": ["A threshold is the least energy that an electron has to bring for the parts at rest, with no barrier or resonance calculated, and a negative one means that the step gives out energy. Single points in PySCF, in a triple-zeta basis with diffuse functions (quadruple zeta for CCSD(T)), on ωB97X-D3(BJ) structures, with a shared spin–orbit shift and, unless the value is vertical, zero-point energy. A member may never have been made. Each ion has the lowest form that any start reached. Other isomers weren't searched for, and may lie lower. Thresholds of attachment aren't checked against measurements."], "members": [{"member": "e⁻ + WHCl → WCl + H⁻ (X = H)", "ωB97M-V": 2.27, "PBE0-D3(BJ)": 2.31, "r²SCAN-D4": 2.28, "B2GP-PLYP-D3(BJ)": 2.46, "CCSD(T)": 2.24}, {"member": "e⁻ + WFCl → WCl + F⁻ (X = F)", "note": "The methods disagree on the spin of WFCl: the quintet is lower in PBE0-D3(BJ) and r²SCAN-D4, by up to 0.44 eV. The relaxed WFCl is taken as the triplet in every method. The methods disagree on the spin of WFCl: the singlet is lower in r²SCAN-D4, by up to 0.13 eV. The relaxed WFCl is taken as the triplet in every method. Its own record has more doubts.", "ωB97M-V": 2.9, "PBE0-D3(BJ)": 2.42, "r²SCAN-D4": 2.37, "B2GP-PLYP-D3(BJ)": 2.8, "CCSD(T)": 2.68}, {"member": "e⁻ + WCl2 → WCl + Cl⁻ (X = Cl)", "note": "The triplet of WCl2 lies too close to its quintet to be sure of its spin.", "ωB97M-V": 0.97, "PBE0-D3(BJ)": 0.97, "r²SCAN-D4": 0.98, "B2GP-PLYP-D3(BJ)": 1.08, "CCSD(T)": 0.96}, {"member": "e⁻ + WClBr → WCl + Br⁻ (X = Br)", "note": "The triplet of WClBr lies too close to its quintet to be sure of its spin.", "ωB97M-V": 0.62, "PBE0-D3(BJ)": 0.63, "r²SCAN-D4": 0.62, "B2GP-PLYP-D3(BJ)": 0.78, "CCSD(T)": 0.6}, {"member": "e⁻ + WCl(NH2) → WCl + NH2⁻ (X = NH2, amido)", "note": "The triplet of WCl(NH2) lies too close to its quintet to be sure of its spin.", "ωB97M-V": 3.52, "PBE0-D3(BJ)": 3.58, "r²SCAN-D4": 3.55, "B2GP-PLYP-D3(BJ)": 3.61, "CCSD(T)": 3.46}, {"member": "e⁻ + WCl(OH) → WCl + OH⁻ (X = OH, hydroxo)", "note": "The methods disagree on the spin of WCl(OH): the quintet is lower in PBE0-D3(BJ) and r²SCAN-D4, by up to 0.24 eV. The relaxed WCl(OH) is taken as the triplet in every method. The methods disagree on the spin of WCl(OH): the singlet is lower in r²SCAN-D4, by up to 0.13 eV. The relaxed WCl(OH) is taken as the triplet in every method.", "ωB97M-V": 3.58, "PBE0-D3(BJ)": 3.15, "r²SCAN-D4": 3.03, "B2GP-PLYP-D3(BJ)": 3.53, "CCSD(T)": 3.33}], "agreement": {"margin": 0.05, "all methods": {"on_each_member's_sign": {"agree": 6, "disagree": 0}, "on_each_pair's_order": {"agree": 14, "disagree": 1}}, "PBE0-D3(BJ) against ωB97M-V": {"on_each_member's_sign": {"agree": 6, "disagree": 0}, "on_each_pair's_order": {"agree": 14, "disagree": 1}, "mean_difference": -0.133, "mean_absolute_difference_as_percent_of_the_mean_size": 7.4, "mean_absolute_difference_in_changes_between_members_as_percent_of_their_mean_size": 17.9}, "r²SCAN-D4 against ωB97M-V": {"on_each_member's_sign": {"agree": 6, "disagree": 0}, "on_each_pair's_order": {"agree": 14, "disagree": 1}, "mean_difference": -0.172, "mean_absolute_difference_as_percent_of_the_mean_size": 8.2, "mean_absolute_difference_in_changes_between_members_as_percent_of_their_mean_size": 19.6}, "B2GP-PLYP-D3(BJ) against ωB97M-V": {"on_each_member's_sign": {"agree": 6, "disagree": 0}, "on_each_pair's_order": {"agree": 14, "disagree": 1}, "mean_difference": 0.0667, "mean_absolute_difference_as_percent_of_the_mean_size": 5.1, "mean_absolute_difference_in_changes_between_members_as_percent_of_their_mean_size": 9.1}, "CCSD(T) against ωB97M-V": {"on_each_member's_sign": {"agree": 6, "disagree": 0}, "on_each_pair's_order": {"agree": 14, "disagree": 1}, "mean_difference": -0.0983, "mean_absolute_difference_as_percent_of_the_mean_size": 4.3, "mean_absolute_difference_in_changes_between_members_as_percent_of_their_mean_size": 7.9}}}, {"quantity": "the threshold at 0 K of dissociative ionisation, in eV", "methods_and_checks": ["A threshold is the least energy that an electron has to bring for the parts at rest, with no barrier or resonance calculated, and a negative one means that the step gives out energy. Single points in PySCF, in a triple-zeta basis with diffuse functions (quadruple zeta for CCSD(T)), on ωB97X-D3(BJ) structures, with a shared spin–orbit shift and, unless the value is vertical, zero-point energy. A member may never have been made. Each ion has the lowest form that any start reached. Other isomers weren't searched for, and may lie lower. The check that follows covers only the members that are marked as within it. On 16 measured thresholds of dissociative ionisation (of halomethanes, three hydrides and three carbonyls), ωB97M-V is off by a mean of 0.25 eV (2.1%), which passes the limit of 3% that was set beforehand, as do its trends."], "members": [{"member": "e⁻ + WHCl → WCl⁺ + H + 2 e⁻ (X = H)", "ωB97M-V": 10.94, "PBE0-D3(BJ)": 10.87, "r²SCAN-D4": 10.94, "B2GP-PLYP-D3(BJ)": 10.81, "CCSD(T)": 10.87}, {"member": "e⁻ + WFCl → WCl⁺ + F + 2 e⁻ (X = F)", "note": "The methods disagree on the spin of WFCl: the quintet is lower in PBE0-D3(BJ) and r²SCAN-D4, by up to 0.44 eV. The relaxed WFCl is taken as the triplet in every method. The methods disagree on the spin of WFCl: the singlet is lower in r²SCAN-D4, by up to 0.13 eV. The relaxed WFCl is taken as the triplet in every method.", "ωB97M-V": 14.15, "PBE0-D3(BJ)": 13.62, "r²SCAN-D4": 13.64, "B2GP-PLYP-D3(BJ)": 14.0, "CCSD(T)": 13.93}, {"member": "e⁻ + WCl2 → WCl⁺ + Cl + 2 e⁻ (X = Cl)", "note": "The triplet of WCl2 lies too close to its quintet to be sure of its spin.", "ωB97M-V": 12.46, "PBE0-D3(BJ)": 12.47, "r²SCAN-D4": 12.54, "B2GP-PLYP-D3(BJ)": 12.43, "CCSD(T)": 12.39}, {"member": "e⁻ + WClBr → WCl⁺ + Br + 2 e⁻ (X = Br)", "note": "The triplet of WClBr lies too close to its quintet to be sure of its spin.", "ωB97M-V": 11.76, "PBE0-D3(BJ)": 11.86, "r²SCAN-D4": 11.93, "B2GP-PLYP-D3(BJ)": 11.85, "CCSD(T)": 11.77}, {"member": "e⁻ + WCl(NH2) → WCl⁺ + NH2 + 2 e⁻ (X = NH2, amido)", "note": "The triplet of WCl(NH2) lies too close to its quintet to be sure of its spin.", "ωB97M-V": 12.1, "PBE0-D3(BJ)": 12.09, "r²SCAN-D4": 12.06, "B2GP-PLYP-D3(BJ)": 12.1, "CCSD(T)": 12.09}, {"member": "e⁻ + WCl(OH) → WCl⁺ + OH + 2 e⁻ (X = OH, hydroxo)", "note": "The methods disagree on the spin of WCl(OH): the quintet is lower in PBE0-D3(BJ) and r²SCAN-D4, by up to 0.24 eV. The relaxed WCl(OH) is taken as the triplet in every method. The methods disagree on the spin of WCl(OH): the singlet is lower in r²SCAN-D4, by up to 0.13 eV. The relaxed WCl(OH) is taken as the triplet in every method.", "ωB97M-V": 13.2, "PBE0-D3(BJ)": 12.71, "r²SCAN-D4": 12.63, "B2GP-PLYP-D3(BJ)": 13.11, "CCSD(T)": 13.02}], "agreement": {"margin": 0.05, "all methods": {"on_each_member's_sign": {"agree": 6, "disagree": 0}, "on_each_pair's_order": {"agree": 15, "disagree": 0}}, "PBE0-D3(BJ) against ωB97M-V": {"on_each_member's_sign": {"agree": 6, "disagree": 0}, "on_each_pair's_order": {"agree": 15, "disagree": 0}, "mean_difference": -0.165, "mean_absolute_difference_as_percent_of_the_mean_size": 1.6, "mean_absolute_difference_in_changes_between_members_as_percent_of_their_mean_size": 22.7}, "r²SCAN-D4 against ωB97M-V": {"on_each_member's_sign": {"agree": 6, "disagree": 0}, "on_each_pair's_order": {"agree": 15, "disagree": 0}, "mean_difference": -0.145, "mean_absolute_difference_as_percent_of_the_mean_size": 1.8, "mean_absolute_difference_in_changes_between_members_as_percent_of_their_mean_size": 26.6}, "B2GP-PLYP-D3(BJ) against ωB97M-V": {"on_each_member's_sign": {"agree": 6, "disagree": 0}, "on_each_pair's_order": {"agree": 15, "disagree": 0}, "mean_difference": -0.0517, "mean_absolute_difference_as_percent_of_the_mean_size": 0.7, "mean_absolute_difference_in_changes_between_members_as_percent_of_their_mean_size": 8.0}, "CCSD(T) against ωB97M-V": {"on_each_member's_sign": {"agree": 6, "disagree": 0}, "on_each_pair's_order": {"agree": 15, "disagree": 0}, "mean_difference": -0.09, "mean_absolute_difference_as_percent_of_the_mean_size": 0.8, "mean_absolute_difference_in_changes_between_members_as_percent_of_their_mean_size": 8.0}}}, {"quantity": "the threshold at 0 K of dissociative attachment, with the electron on what remains, in eV", "methods_and_checks": ["A threshold is the least energy that an electron has to bring for the parts at rest, with no barrier or resonance calculated, and a negative one means that the step gives out energy. Single points in PySCF, in a triple-zeta basis with diffuse functions (quadruple zeta for CCSD(T)), on ωB97X-D3(BJ) structures, with a shared spin–orbit shift and, unless the value is vertical, zero-point energy. A member may never have been made. Each ion has the lowest form that any start reached. Other isomers weren't searched for, and may lie lower. Thresholds of attachment aren't checked against measurements."], "members": [{"member": "e⁻ + WHCl → WCl⁻ + H (X = H)", "ωB97M-V": 1.35, "PBE0-D3(BJ)": 1.54, "r²SCAN-D4": 1.67, "B2GP-PLYP-D3(BJ)": 1.42, "CCSD(T)": 1.29}, {"member": "e⁻ + WFCl → WCl⁻ + F (X = F)", "note": "The methods disagree on the spin of WFCl: the quintet is lower in PBE0-D3(BJ) and r²SCAN-D4, by up to 0.44 eV. The relaxed WFCl is taken as the triplet in every method. The methods disagree on the spin of WFCl: the singlet is lower in r²SCAN-D4, by up to 0.13 eV. The relaxed WFCl is taken as the triplet in every method.", "ωB97M-V": 4.55, "PBE0-D3(BJ)": 4.29, "r²SCAN-D4": 4.38, "B2GP-PLYP-D3(BJ)": 4.6, "CCSD(T)": 4.35}, {"member": "e⁻ + WCl2 → WCl⁻ + Cl (X = Cl)", "note": "The triplet of WCl2 lies too close to its quintet to be sure of its spin.", "ωB97M-V": 2.87, "PBE0-D3(BJ)": 3.14, "r²SCAN-D4": 3.27, "B2GP-PLYP-D3(BJ)": 3.04, "CCSD(T)": 2.81}, {"member": "e⁻ + WClBr → WCl⁻ + Br (X = Br)", "note": "The spin–orbit shift, which is only rough for a transition metal's ions, is 0.35 eV for this value. The triplet of WClBr lies too close to its quintet to be sure of its spin.", "ωB97M-V": 2.17, "PBE0-D3(BJ)": 2.54, "r²SCAN-D4": 2.67, "B2GP-PLYP-D3(BJ)": 2.46, "CCSD(T)": 2.19}, {"member": "e⁻ + WCl(NH2) → WCl⁻ + NH2 (X = NH2, amido)", "note": "The triplet of WCl(NH2) lies too close to its quintet to be sure of its spin.", "ωB97M-V": 2.51, "PBE0-D3(BJ)": 2.77, "r²SCAN-D4": 2.8, "B2GP-PLYP-D3(BJ)": 2.71, "CCSD(T)": 2.51}, {"member": "e⁻ + WCl(OH) → WCl⁻ + OH (X = OH, hydroxo)", "note": "The methods disagree on the spin of WCl(OH): the quintet is lower in PBE0-D3(BJ) and r²SCAN-D4, by up to 0.24 eV. The relaxed WCl(OH) is taken as the triplet in every method. The methods disagree on the spin of WCl(OH): the singlet is lower in r²SCAN-D4, by up to 0.13 eV. The relaxed WCl(OH) is taken as the triplet in every method.", "ωB97M-V": 3.6, "PBE0-D3(BJ)": 3.38, "r²SCAN-D4": 3.36, "B2GP-PLYP-D3(BJ)": 3.72, "CCSD(T)": 3.43}], "agreement": {"margin": 0.05, "all methods": {"on_each_member's_sign": {"agree": 6, "disagree": 0}, "on_each_pair's_order": {"agree": 15, "disagree": 0}}, "PBE0-D3(BJ) against ωB97M-V": {"on_each_member's_sign": {"agree": 6, "disagree": 0}, "on_each_pair's_order": {"agree": 15, "disagree": 0}, "mean_difference": 0.102, "mean_absolute_difference_as_percent_of_the_mean_size": 9.2, "mean_absolute_difference_in_changes_between_members_as_percent_of_their_mean_size": 22.7}, "r²SCAN-D4 against ωB97M-V": {"on_each_member's_sign": {"agree": 6, "disagree": 0}, "on_each_pair's_order": {"agree": 15, "disagree": 0}, "mean_difference": 0.183, "mean_absolute_difference_as_percent_of_the_mean_size": 11.3, "mean_absolute_difference_in_changes_between_members_as_percent_of_their_mean_size": 26.3}, "B2GP-PLYP-D3(BJ) against ωB97M-V": {"on_each_member's_sign": {"agree": 6, "disagree": 0}, "on_each_pair's_order": {"agree": 15, "disagree": 0}, "mean_difference": 0.15, "mean_absolute_difference_as_percent_of_the_mean_size": 5.3, "mean_absolute_difference_in_changes_between_members_as_percent_of_their_mean_size": 7.9}, "CCSD(T) against ωB97M-V": {"on_each_member's_sign": {"agree": 6, "disagree": 0}, "on_each_pair's_order": {"agree": 15, "disagree": 0}, "mean_difference": -0.0783, "mean_absolute_difference_as_percent_of_the_mean_size": 3.0, "mean_absolute_difference_in_changes_between_members_as_percent_of_their_mean_size": 7.8}}}]}